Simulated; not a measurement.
{"formula": "ThPdPH", "space_group": "P-6m2", "property": "relaxed structure and formation energy", "method": {"name": "r²SCAN", "program": "our DFT code", "known_error": "On compounds other than oxides and halides in our tests, it missed measured formation enthalpies by 0.06 eV per atom and volumes by 1.6% on average. Its competing phases and elements may have used any of our builds. Put on one zero, their energies agreed within 0.13 meV per atom in nine of ten, but about one magnetic run in fifty ended in another state."}, "notes": ["A learned potential took the relaxation's first steps, and DFT finished it. No distortion of lower symmetry was looked for, except any that an order of spins or orbitals brings, so the crystal may be unstable against one.", "The values with spin–orbit coupling rest on a further run, with no atom moved. All the others leave it out. In our tests on ThN and ThTe, the coupling raised the formation energy by 0.01 eV per atom in our DFT code, but by 0.06 and 0.03 in VASP.", "The hull is built from a list of measured and predicted phases of these elements, in the same method. Most of those were relaxed by a learned potential and then loosely by DFT, which in a few left the potential's cell as it was.", "In our tests the cohesive energies of 22 transition metals missed by 0.4 eV per atom on average, and a compound carries its elements' errors in proportion.", "In our tests the cohesive energies of Th to Cm missed by up to 1 eV per atom.", "The states at the Fermi level are averaged over about 0.1 eV.", "The formation energy leaves out zero-point energy, which matters with so much hydrogen.", "Our list of phases has no other structure of this formula, so none was compared.", "Thorium has no stable isotope, so this crystal is radioactive."], "values": {"formation_energy_eV_per_atom": -1.081, "energy_above_hull_meV_per_atom": 0, "cohesive_energy_eV_per_atom": 5.02, "band_gap_eV": 0.0, "states_at_fermi_level_per_eV_per_atom": 0.14, "unenhanced_sommerfeld_coefficient_mJ_per_K2_per_mol_of_atoms": 0.33, "density_g_per_cm3": 9.85, "volume_Å3_per_atom": 15.61, "magnetic_order": "none", "formation_energy_with_spin_orbit_eV_per_atom": -1.075, "band_gap_with_spin_orbit_eV": 0.0, "states_at_fermi_level_with_spin_orbit_per_eV_per_atom": 0.14, "dimensions_of_bonding": 3, "is_polar": false, "nearest_neighbours_Å": {"Pd–H": 2.01, "Pd–P": 2.45, "Th–H": 2.45}, "neighbours": {"Th": "3 H at 2.45 Å, 6 Pd at 3.16 Å and 6 P at 3.16 Å", "Pd": "2 H at 2.01 Å (180° apart), 3 P at 2.45 Å and 6 Th at 3.16 Å", "P": "3 Pd at 2.45 Å and 6 Th at 3.16 Å", "H": "2 Pd at 2.01 Å (180° apart) and 3 Th at 2.45 Å"}, "lowest_mixture_of_other_formulas": [{"formula": "ThPH", "space_group": "P-6m2", "share_of_atoms": 0.614, "formation_energy_eV_per_atom": -1.285, "structure_is_from": "OQMD"}, {"formula": "Th2Pd21P6", "space_group": "Fm-3m", "share_of_atoms": 0.22, "formation_energy_eV_per_atom": -0.676, "structure_is_from": "Alexandria"}, {"formula": "ThPd3", "space_group": "P6_3/mmc", "share_of_atoms": 0.121, "formation_energy_eV_per_atom": -0.948, "structure_is_from": "the Materials Project"}, {"formula": "H2", "share_of_atoms": 0.045}], "energy_above_that_mixture_meV_per_atom": -29}, "structure": {"cell": {"a": 4.238, "c": 4.013}, "sites": [["Th", "1a", 0, 0, 0], ["Pd", "1d", "1/3", "2/3", 0.5], ["P", "1f", "2/3", "1/3", 0.5], ["H", "1c", "1/3", "2/3", 0]], "relaxed_in": "r²SCAN", "before_relaxation": {"source": "a calculated one from the Alexandria database", "space_group": "P-6m2", "cell": {"a": 4.25, "c": 4.001}, "sites": [["Th", "1a", 0, 0, 0], ["Pd", "1d", "1/3", "2/3", 0.5], ["P", "1f", "2/3", "1/3", 0.5], ["H", "1c", "1/3", "2/3", 0]]}}, "notes_on_the_results": {"notes": ["Through its 6 P and 3 H, Th shares faces with 8 Th and 6 Pd, and corners with 12 Th and 6 Pd. Through its 3 P and 2 H, Pd shares faces with 6 Th, and corners with 6 Th and 8 Pd (Pd–H/P–Pd 120 to 180°).", "The formation energy is relative to fcc Th, fcc Pd (ferromagnetic in r²SCAN, unlike the real metal; the moments lower that metal by about 10 meV per Pd atom), black P (measured enthalpies usually start from red P or else from white P, which lies higher) and H₂ molecules.", "The relaxed crystal is itself among the listed phases, one from Alexandria.", "No lower state came from starting with parallel spins.", "It has no gap, as the valence and conduction bands overlap, by at least 0.33 eV.", "With spin–orbit coupling it has no gap, as the valence and conduction bands overlap by at least 0.36 eV. Without it there is none, as they overlap by at least 0.33 eV. The two overlaps come from different k-points, so a change in them needn't all be the coupling's."]}, "run_times": {"relaxation_and_ground_state": ["The learned potential PET-MAD, first guess at the structure, which DFT may not use (4 atoms): 11 s on 4 vCPUs (Intel Xeon).", "Our DFT code, r²SCAN single point, 4 runs (4 atoms): from 7 s (9×9×9 k-mesh, light settings) to 11 s (9×9×9 k-mesh, spin-polarised, light settings) on 4 vCPUs (Intel Xeon), summing to 40 s.", "Our DFT code, r²SCAN relaxation (4 atoms, 9×9×9 k-mesh, 5 steps): 14 s on 4 vCPUs (Intel Xeon).", "Our DFT code, r²SCAN relaxation (4 atoms, 4,352 k-points, 4 steps): 14 s on 16 vCPUs (Intel Xeon).", "Our DFT code, r²SCAN single point with band energies, 4 runs (4 atoms, 810 k-points): from 8 s (bands at 19 k-points) to 20 s (bands at 808 k-points) on 4 vCPUs (Intel Xeon), summing to 49 s.", "Our DFT code, r²SCAN single point with density of states (4 atoms, 14×14×14 k-mesh): 19 s on 4 vCPUs (Intel Xeon).", "Our DFT code, r²SCAN+SOC single point with density of states (4 atoms, 14×14×14 k-mesh): 10 s on 16 vCPUs (Intel Xeon).", "Our DFT code, r²SCAN+SOC single point with band energies (4 atoms, 14×14×14 k-mesh, bands at 11 k-points): 13 s on 16 vCPUs (Intel Xeon).", "Together these used 19 vCPU-minutes."]}}